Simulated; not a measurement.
{"formula": "CsBiPdF6", "space_group": "Cm", "property": "effective masses", "method": {"name": "r²SCAN without spin–orbit coupling or phonons, as the bare bands' conductivity masses, averaged over each edge's carriers at 300 K", "program": "The DFT code and BoltzTraP2 26.3.1"}, "notes": ["A carrier's mass is the harmonic mean over directions.", "The distance to the next band is the least at one k-point, among the states within 0.1 eV of the edge.", "Spin–orbit coupling on its heavy atoms can change the masses markedly.", "Coordinates of k are in the reciprocal axes of the conventional cell.", "The remaining notes are on the crystal's structure and ground state.", "In our tests on compounds of Rh, Ir, Pd, Pt or Au with oxygen or a halogen, the gap in r²SCAN was typically 30 to 50% narrower than HSE06's, which may itself be too wide.", "With spin–orbit coupling a gap in r²SCAN is usually too narrow, so it needn't be nearer the real one than the gap without."], "caution": "Some of these results are doubtful; see the notes after them.", "values": {"electron_mass_mₑ": 1.3, "electron_masses_by_direction_mₑ": {"along b": 0.78, "along a": 0.99, "along c": 14}, "electron_density_of_states_mass_mₑ": 1.9, "effective_density_of_conduction_states_at_300_K_per_cm3": 6.7e+19, "conduction_bottom_at": "zone-boundary point k = (0, 0, 0.5)", "distance_to_the_next_conduction_band_eV": 2.38, "hole_mass_mₑ": 3.6, "hole_masses_by_direction_mₑ": {"along c": 2.0, "along b": 4.7, "normal to the bc plane": 8.0}, "hole_density_of_states_mass_mₑ": 3.4, "effective_density_of_valence_states_at_300_K_per_cm3": 1.6e+20, "valence_top_at": "zone-boundary point k = (1, 0, −0.5)", "distance_to_the_next_valence_band_eV": 0.17}, "structure": {"cell": {"a": 10.861, "b": 7.318, "c": 4.53, "beta": 91.84}, "sites": [["Cs", "2a", 0, 0, 0], ["Bi", "2a", 0.3611, 0, 0.5167], ["Pd", "2a", 0.6865, 0, 0.4444], ["F", "2a", 0.1707, 0, 0.5209], ["F", "2a", 0.332, 0, 0.0466], ["F", "4b", 0.053, 0.3228, 0.3922], ["F", "4b", 0.3207, 0.313, 0.4963]], "relaxed_in": "r²SCAN", "starting_structure": "a calculated one from the Alexandria database"}, "ground_state": {"method": "r²SCAN", "program": "dft", "energy_above_hull_meV_per_atom": 69, "magnetic_order": "none"}, "notes_on_the_results": {"notes": ["The gap of these bands, 1.72 eV, is well under HSE06's with spin–orbit coupling, 3.31, so their edges may be other states than the real ones, or have other shapes.", "The remaining notes are on the crystal's structure and ground state.", "The crystal's relaxation began in space group P1 with 9 atoms in the primitive cell, and ended within 0.03 Å of the higher symmetry of space group Cm."], "on_the_method": {"known_error": "We have no test on bands as narrow as its holes', whose masses depend strongly on the functional, and whose real carriers often hop as small polarons."}}, "run_times": {"this_property": ["r²SCAN single point with band energies, 5 runs (9 atoms, 48 k-points): from 13 s (bands at 267 k-points) to 19 s (bands at 320 k-points) on 16 vCPUs (Intel Xeon), summing to 78 s.", "BoltzTraP2, band interpolation and Boltzmann transport (9 atoms, 5 bands, 681 irreducible k-points): 14 s on 4 vCPUs (AMD EPYC).", "Together these used 22 vCPU-minutes."]}}